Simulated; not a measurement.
{"formula": "Ag2Mo3OSe6", "space_group": "P-62m", "property": "relaxed structure and formation energy", "method": {"name": "r²SCAN", "program": "dft", "known_error": "On compounds other than oxides and halides in our tests, it missed measured formation enthalpies by 0.06 eV per atom and volumes by 1.6% on average. Its competing phases and elements may have used one too. Put on one zero, their energies agreed within 0.13 meV per atom in nine of ten, but about one magnetic run in fifty ended in another state."}, "notes": ["A learned potential took the relaxation's first steps, and DFT finished it. No distortion of lower symmetry was looked for, except any that an order of spins or orbitals brings, so the crystal may be unstable against one.", "The hull is built from a list of measured and predicted phases of these elements, in the same method. Most of those were relaxed by a learned potential and then loosely by DFT, which in a few left the potential's cell as it was.", "In our tests the cohesive energies of 22 transition metals missed by 0.4 eV per atom on average, and a compound carries its elements' errors in proportion.", "The states at the Fermi level are averaged over about 0.1 eV.", "A label such as Se1 counts that element's sites, in the structure's order.", "Our list of phases has no other structure of this formula, so none was compared.", "r²SCAN can give a metal moments that are too large, or that the real one lacks, and can choose the wrong order."], "caution": "Some of these results are doubtful; see the notes after them.", "structure": {"cell": {"a": 5.744, "c": 8.211}, "sites": [["Ag", "2c", "1/3", "2/3", 0], ["Mo", "3g", 0.3039, 0, 0.5], ["O", "1a", 0, 0, 0], ["Se", "2e", 0, 0, 0.2783], ["Se", "4h", "1/3", "2/3", 0.3074]], "relaxed_in": "r²SCAN", "before_relaxation": {"source": "a calculated one, made by putting other elements into a structure from the Materials Project or the Crystallography Open Database and relaxing it with the learned potential PET-OMat", "space_group": "P-62m", "cell": {"a": 5.76, "c": 8.29}, "sites": [["Ag", "2c", "1/3", "2/3", 0], ["Mo", "3g", 0.317, 0, 0.5], ["O", "1a", 0, 0, 0], ["Se", "2e", 0, 0, 0.285], ["Se", "4h", "1/3", "2/3", 0.3059]]}}, "values": {"formation_energy_eV_per_atom": -0.295, "energy_above_hull_meV_per_atom": 470, "cohesive_energy_eV_per_atom": 3.68, "band_gap_eV": 0.0, "states_at_fermi_level_per_eV_per_atom": 0.09, "unenhanced_sommerfeld_coefficient_mJ_per_K2_per_mol_of_atoms": 0.21, "density_g_per_cm3": 7.03, "volume_Å3_per_atom": 19.55, "magnetic_order": "antiferromagnetic", "kind_of_order_is_decided_in_this_method": false, "net_moment_μB_per_formula_unit": 0.0, "dimensions_of_bonding": 3, "is_polar": false, "nearest_neighbours_Å": {"O–Se": 2.28, "Ag–Se": 2.52, "Mo–Se": 2.52}, "neighbours": {"Ag": "2 Se at 2.52 Å (180° apart)", "Mo": "6 Se (2 at 2.52 and 4 at 2.55 Å) and 2 Mo at 3.02 Å [MoSe₆ trigonal prism]", "O": "2 Se at 2.28 Å (180° apart)", "Se1": "1 O at 2.28 Å and 3 Mo at 2.52 Å", "Se2": "1 Ag at 2.52 Å and 3 Mo at 2.55 Å"}, "shortest_distances_of_other_pairs_Å": {"Ag–Ag": 3.32}, "lowest_mixture_of_other_formulas": [{"formula": "MoSe2", "space_group": "R3m", "share_of_atoms": 0.625, "formation_energy_eV_per_atom": -0.749, "structure_is_from": "the Materials Project"}, {"formula": "Ag2Se", "space_group": "P2_12_12_1", "share_of_atoms": 0.25, "formation_energy_eV_per_atom": -0.132, "structure_is_from": "the Materials Project"}, {"formula": "MoO2", "space_group": "P2_1/c", "share_of_atoms": 0.125, "formation_energy_eV_per_atom": -2.11, "structure_is_from": "the Materials Project"}], "energy_above_that_mixture_meV_per_atom": 470}, "notes_on_the_results": {"notes": ["The formation energy is relative to fcc Ag, bcc Mo, O₂ molecules and trigonal Se.", "The magnetic order is undecided, since the lowest states are too close to rank with confidence."]}, "run_times": {"relaxation_and_ground_state": ["The learned potential PET-MAD, first guess at the structure, which DFT may not use (12 atoms): 11 s on 4 vCPUs (AMD EPYC).", "r²SCAN single point, 4 runs (12 atoms): from 12 s (48 k-points, spin-polarised) to 32 s (6×6×6 k-mesh, spin-polarised, light settings) on 4 vCPUs (AMD EPYC), summing to 81 s.", "r²SCAN single point, 4 runs (spin-polarised): from 24 s (12 atoms, 600 k-points) to 92 s (24 atoms, 300 k-points) on 16 vCPUs (AMD EPYC), summing to 3.0 min.", "r²SCAN relaxation (12 atoms, 245 k-points, spin-polarised, 6 steps): 31 s on 16 vCPUs (AMD EPYC).", "r²SCAN single point, 2 runs (24 atoms, 108 k-points, spin-polarised, light settings): 44 to 72 s each on 16 vCPUs (AMD EPYC).", "r²SCAN single point with band energies (24 atoms, 300 k-points, bands at 120 k-points, spin-polarised): 3.4 min on 16 vCPUs (AMD EPYC).", "Together these used 2.5 vCPU-hours."]}}